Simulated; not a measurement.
{"material": "amorphous Nb₀.₆Hf₀.₄O₂.₃ on Si", "family": "amorphous insulators on silicon, germanium and other cubic channels", "design": {"channel": "Si", "host": "Nb", "guest": "Hf", "share": 0.4, "nitrogen": 0}, "what": "one cell of amorphous Nb₀.₆Hf₀.₄O₂.₃", "formula": "Hf12Nb18O69", "method": "Quenched from the melt with the learned potential PET-MAD, which also gave the vibrations, and relaxed with its cell in r²SCAN (our DFT code). The gap with vibrations is from one snapshot, so its difference from the gap at rest is noisy. A gap is at Γ. It passes over one filled level for every 20 anions, and up to as many empty ones that are spread over fewer than ten atoms. The number of empty levels that are passed over is 1 in r²SCAN, 1 in HSE06, and in dielectric-dependent PBE0 1 at rest and 3 in the snapshot. So those four gaps may not all end on the same level. With 1 empty level passed over in each, and the same filled ones, the gaps would be 3.40, 4.41, 5.02 and 4.85 eV. Our DFT code is version 0.2.0, and VASP is version 6.6.1, in our patched build r10. PET-MAD gives forces in two ways, as the gradient of its energy and by a quicker direct prediction, which needn't agree with it. This cell was quenched with the gradient, and the glasses in the method's own check against measurements with the direct forces. The optical permittivity is from r²SCAN in VASP.", "check_against_measurements": {"summary": "This method failed its check, against internal photoemission from one group on 12 channels and photoemission from seven groups on silicon. Between channels, a change in the insulator's conduction edge over the channel's valence edge was 0.68 eV off (root mean square), where 0.5 was allowed and predicting no change gives 0.70. A change of insulator was 0.69 eV off for electrons, against 0.64, and 0.87 for holes, against 0.92. Without silica, both were about twice as far off as predicting no change. Against internal photoemission, the conduction edges of insulators other than silica lay 0.5 eV too low on silicon, on average, and 0.5 eV too high on germanium. Barriers for holes were 0.7 eV too high on average, and Al₂O₃'s and HfO₂'s on silicon 0.9 to 2.3 eV too high. Nine of the alloy channels weren't compared, SiGe among them. The channel's gap, which the barrier for electrons subtracts, is unchecked, as are the density, the permittivity and the bonds.", "properties": {}}, "caveats": ["By our own rule, a cell is partly crystallised if its cations' strongest Bragg peak is over half a perfect crystal's. Glassy ones have 0.15 to 0.4 of it, and some lie between.", "The hybrid's gaps of these glasses can miss those of real films by about 2 eV either way. Silica's is 9.9 eV against a measured 8.9 (Afanas'ev and Stesmans, 2000)."], "quench_ps": 14.1, "partly_crystallised": false, "density_g_cm3": 5.826, "optical_permittivity_zz": 4.298, "gap_ev": {"r2scan": 3.395, "hse06": 4.411, "dielectric_dependent_pbe0": 5.024, "dielectric_dependent_pbe0_with_vibrations": 4.934}, "cations": {"Hf": {"anions_around": 6.417, "median_bond_angstrom": 2.106}, "Nb": {"anions_around": 5.5, "median_bond_angstrom": 1.958}}, "largest_force_left_ev_angstrom": 0.043, "structure_from_learned_potential": {"lattice_angstrom": [[11.249, 0.0, 0.0], [0.0, 11.249, 0.0], [0.0, 0.0, 11.249]], "sites_fractional": [["Hf", 0.13, 0.2417, 0.9094], ["Hf", 0.361, 0.5224, 0.228], ["Hf", 0.8575, 0.2599, 0.0443], ["Nb", 0.3194, 0.3842, 0.7551], ["Nb", 0.8112, 0.1521, 0.2971], ["O", 0.4379, 0.1052, 0.1406], ["O", 0.8045, 0.7271, 0.8582], ["Nb", 0.6752, 0.346, 0.5079], ["O", 0.1758, 0.3631, 0.384], ["O", 0.8043, 0.8022, 0.596], ["O", 0.9478, 0.0388, 0.2927], ["O", 0.8122, 0.7451, 0.217], ["O", 0.0434, 0.4199, 0.5967], ["Hf", 0.4829, 0.7274, 0.4635], ["O", 0.1996, 0.4131, 0.8749], ["O", 0.9042, 0.95, 0.7845], ["O", 0.163, 0.804, 0.5315], ["O", 0.2268, 0.1425, 0.5131], ["O", 0.1923, 0.597, 0.6587], ["O", 0.927, 0.2853, 0.7715], ["O", 0.4977, 0.6436, 0.2781], ["O", 0.0594, 0.7732, 0.239], ["Hf", 0.0719, 0.5255, 0.006], ["O", 0.0224, 0.3444, 0.0173], ["Nb", 0.1595, 0.0903, 0.6516], ["O", 0.8664, 0.8957, 0.0244], ["Nb", 0.8956, 0.7771, 0.7275], ["Nb", 0.6317, 0.735, 0.2324], ["O", 0.5454, 0.8872, 0.5119], ["O", 0.3973, 0.3683, 0.3058], ["O", 0.2694, 0.2021, 0.9991], ["O", 0.9418, 0.6456, 0.0594], ["O", 0.7717, 0.4458, 0.6246], ["O", 0.3847, 0.734, 0.6136], ["O", 0.3466, 0.8698, 0.0817], ["Nb", 0.4819, 0.6779, 0.7576], ["Nb", 0.2047, 0.7907, 0.0918], ["O", 0.7613, 0.2144, 0.6119], ["O", 0.419, 0.0897, 0.3778], ["O", 0.5882, 0.5826, 0.8786], ["Nb", 0.6049, 0.487, 0.0117], ["O", 0.2016, 0.233, 0.7377], ["O", 0.9872, 0.0941, 0.6181], ["O", 0.7088, 0.0356, 0.7347], ["Nb", 0.8572, 0.1354, 0.717], ["Nb", 0.8003, 0.7437, 0.0291], ["Nb", 0.9309, 0.4495, 0.7064], ["O", 0.2334, 0.9532, 0.6939], ["Nb", 0.2179, 0.7605, 0.6875], ["O", 0.1735, 0.6734, 0.9832], ["O", 0.0873, 0.0771, 0.8389], ["Hf", 0.3484, 0.2633, 0.4349], ["O", 0.7648, 0.2997, 0.3785], ["O", 0.6471, 0.7919, 0.0615], ["O", 0.9018, 0.618, 0.6524], ["O", 0.2099, 0.4519, 0.1344], ["O", 0.0148, 0.1253, 0.054], ["Nb", 0.9502, 0.6396, 0.2657], ["Nb", 0.9685, 0.9985, 0.9358], ["O", 0.0846, 0.6094, 0.3918], ["O", 0.9294, 0.2692, 0.2207], ["O", 0.2617, 0.6801, 0.2047], ["O", 0.314, 0.6032, 0.4185], ["O", 0.5382, 0.3159, 0.0362], ["O", 0.5596, 0.8847, 0.2497], ["Hf", 0.7504, 0.6272, 0.5347], ["O", 0.0953, 0.9259, 0.0476], ["Nb", 0.0832, 0.0376, 0.197], ["O", 0.9975, 0.4947, 0.1963], ["O", 0.0623, 0.7794, 0.7613], ["O", 0.5293, 0.2572, 0.5041], ["O", 0.7524, 0.3861, 0.9942], ["O", 0.7477, 0.1518, 0.1496], ["O", 0.2075, 0.9359, 0.2551], ["O", 0.335, 0.7398, 0.8179], ["O", 0.6642, 0.7238, 0.4018], ["O", 0.5557, 0.8317, 0.7982], ["O", 0.6869, 0.5848, 0.118], ["Nb", 0.4399, 0.1932, 0.0032], ["Hf", 0.552, 0.0532, 0.488], ["Hf", 0.1822, 0.5046, 0.5044], ["O", 0.1647, 0.1728, 0.2312], ["O", 0.9828, 0.5149, 0.8489], ["O", 0.5217, 0.0725, 0.9156], ["O", 0.4765, 0.0669, 0.6543], ["O", 0.8571, 0.5934, 0.3927], ["O", 0.4201, 0.2844, 0.8281], ["O", 0.3111, 0.3773, 0.5755], ["Hf", 0.0995, 0.3459, 0.2278], ["Hf", 0.1996, 0.7555, 0.3679], ["O", 0.3649, 0.8319, 0.3728], ["Hf", 0.4004, 0.9592, 0.2407], ["O", 0.6291, 0.4924, 0.4611], ["Nb", 0.5586, 0.9947, 0.7751], ["O", 0.4558, 0.5194, 0.0814], ["O", 0.5886, 0.6579, 0.6212], ["O", 0.7071, 0.0707, 0.3967], ["O", 0.8506, 0.1294, 0.9097], ["O", 0.4119, 0.5188, 0.7507]]}, "structure_after_r2scan": {"lattice_angstrom": [[11.129, 0.094, -0.281], [0.094, 11.247, 0.033], [-0.281, 0.033, 11.208]], "sites_fractional": [["Hf", 0.1293, 0.2545, 0.8934], ["Hf", 0.359, 0.5177, 0.227], ["Hf", 0.8507, 0.2561, 0.0445], ["Nb", 0.329, 0.3901, 0.754], ["Nb", 0.8051, 0.1569, 0.299], ["O", 0.434, 0.0974, 0.1405], ["O", 0.8094, 0.7302, 0.8511], ["Nb", 0.6709, 0.3529, 0.5026], ["O", 0.176, 0.3609, 0.3815], ["O", 0.8113, 0.8056, 0.5854], ["O", 0.9462, 0.0433, 0.3075], ["O", 0.8071, 0.7452, 0.2112], ["O", 0.0503, 0.422, 0.5945], ["Hf", 0.4859, 0.7168, 0.4663], ["O", 0.2015, 0.4175, 0.8619], ["O", 0.8926, 0.9544, 0.7806], ["O", 0.1645, 0.8138, 0.5311], ["O", 0.2274, 0.136, 0.5077], ["O", 0.198, 0.6008, 0.6544], ["O", 0.9504, 0.284, 0.7684], ["O", 0.4925, 0.6411, 0.2771], ["O", 0.0497, 0.7795, 0.2418], ["Hf", 0.0653, 0.5265, 0.0115], ["O", 0.0231, 0.3342, 0.0204], ["Nb", 0.1671, 0.0899, 0.6483], ["O", 0.8506, 0.903, 0.0146], ["Nb", 0.9008, 0.7822, 0.7241], ["Nb", 0.6272, 0.728, 0.2286], ["O", 0.5505, 0.8839, 0.5089], ["O", 0.3973, 0.3628, 0.3086], ["O", 0.2703, 0.2068, 0.9914], ["O", 0.9356, 0.648, 0.0605], ["O", 0.7776, 0.4519, 0.6188], ["O", 0.3905, 0.7377, 0.6157], ["O", 0.3431, 0.861, 0.0879], ["Nb", 0.494, 0.6823, 0.7626], ["Nb", 0.2013, 0.7868, 0.0927], ["O", 0.7777, 0.2307, 0.6032], ["O", 0.4288, 0.087, 0.3855], ["O", 0.5907, 0.5888, 0.8901], ["Nb", 0.5967, 0.4821, 0.0209], ["O", 0.2146, 0.2284, 0.7338], ["O", 0.9912, 0.0918, 0.6144], ["O", 0.6968, 0.0478, 0.6901], ["Nb", 0.8645, 0.1379, 0.7103], ["Nb", 0.7946, 0.7507, 0.021], ["Nb", 0.9373, 0.4502, 0.7012], ["O", 0.2377, 0.9529, 0.7038], ["Nb", 0.225, 0.7628, 0.6875], ["O", 0.1672, 0.67, 0.9818], ["O", 0.0799, 0.0829, 0.8439], ["Hf", 0.3526, 0.2564, 0.4367], ["O", 0.7471, 0.3074, 0.3672], ["O", 0.6367, 0.7746, 0.0524], ["O", 0.913, 0.6212, 0.6525], ["O", 0.2065, 0.446, 0.1322], ["O", 0.9843, 0.1095, 0.0702], ["Nb", 0.9484, 0.639, 0.2662], ["Nb", 0.9665, 0.0011, 0.9351], ["O", 0.0845, 0.6137, 0.3942], ["O", 0.9233, 0.273, 0.2232], ["O", 0.2495, 0.6719, 0.2096], ["O", 0.3188, 0.6006, 0.4243], ["O", 0.5364, 0.3131, 0.0614], ["O", 0.559, 0.8803, 0.2401], ["Hf", 0.7567, 0.6314, 0.533], ["O", 0.0897, 0.9239, 0.0488], ["Nb", 0.0731, 0.0288, 0.2069], ["O", 0.9985, 0.4945, 0.1967], ["O", 0.0686, 0.7864, 0.7613], ["O", 0.533, 0.2562, 0.5155], ["O", 0.7434, 0.384, 0.9909], ["O", 0.7417, 0.1504, 0.1473], ["O", 0.2081, 0.9286, 0.2591], ["O", 0.3451, 0.74, 0.822], ["O", 0.6645, 0.7232, 0.3989], ["O", 0.565, 0.8401, 0.8008], ["O", 0.6746, 0.5662, 0.1395], ["Nb", 0.4426, 0.1926, 0.0085], ["Hf", 0.5681, 0.0479, 0.5066], ["Hf", 0.1874, 0.5023, 0.5021], ["O", 0.161, 0.1622, 0.2298], ["O", 0.9759, 0.5095, 0.8534], ["O", 0.5383, 0.0832, 0.9181], ["O", 0.4598, 0.0565, 0.6601], ["O", 0.8561, 0.5895, 0.3891], ["O", 0.4332, 0.2945, 0.8374], ["O", 0.3174, 0.3729, 0.5762], ["Hf", 0.0973, 0.3381, 0.2226], ["Hf", 0.1992, 0.759, 0.3707], ["O", 0.3685, 0.8255, 0.3743], ["Hf", 0.4012, 0.959, 0.2499], ["O", 0.6152, 0.5011, 0.4637], ["Nb", 0.5645, 0.0026, 0.7769], ["O", 0.4417, 0.518, 0.0764], ["O", 0.6019, 0.6626, 0.629], ["O", 0.7093, 0.0735, 0.3989], ["O", 0.8439, 0.1374, 0.8968], ["O", 0.421, 0.5228, 0.7447]]}, "run_times": ["r²SCAN and HSE06 on the channel's crystal in our DFT code (8 atoms): 26 s on 16 vCPUs (Intel Xeon).", "melt and quench of the insulator on the channel with PET-MAD, 10 runs (213 atoms): 526 to 1,252 s each on 16 vCPUs (AMD EPYC, Intel Xeon).", "r²SCAN relaxation of the stack in our DFT code, 10 runs (213 atoms): 160 to 534 s each on 16 vCPUs (AMD EPYC, Intel Xeon).", "melt, quench and vibrations of the glass with PET-MAD, on its energy's gradient, 6 runs (99 atoms): 2,327 to 3,731 s each on 4 vCPUs (AMD EPYC, Intel Xeon).", "r²SCAN relaxation of the glass in our DFT code, 6 runs (99 atoms): 388 to 841 s each on 16 vCPUs (AMD EPYC, Intel Xeon).", "levels of the glass in our DFT code, once with HSE06 and twice with dielectric-dependent PBE0, 6 runs (99 atoms): 376 to 937 s each on 16 vCPUs (AMD EPYC, Intel Xeon)."]}